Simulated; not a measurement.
{"formula": "Sc3SiN", "space_group": "P4/mbm", "property": "magnetic moments under pressure", "method": {"name": "r²SCAN, from cells of slightly less and more volume with the shape and atoms relaxed, at 0 K", "program": "dft", "known_error": "In our tests of r²SCAN on three strongly magnetic metals, the net moment's fall with pressure was within 12% of the measured one in two of them, but three times too small in YFe₂, and in 29 crystals whose d ln m/d ln V was 1 or more, another meta-GGA found no magnetic order in half, and typically differed by a factor of two in the rest."}, "caution": "The crystal's structure or ground state is in some doubt; see the notes after the results.", "structure": {"cell": {"a": 6.074, "c": 4.424}, "sites": [["Sc", "2a", 0, 0, 0], ["Sc", "4h", 0.2018, 0.7018, 0.5], ["Si", "2d", 0, 0.5, 0], ["N", "2b", 0, 0, 0.5]], "relaxed_in": "r²SCAN", "starting_structure": "a calculated one, made by putting other elements into a structure from the Materials Project or the Crystallography Open Database and relaxing it with the learned potential PET-OMat"}, "values": {"log_moment_slope_with_log_volume": 3.05, "hydrostatic_bulk_modulus_GPa": 123}, "ground_state": {"method": "r²SCAN", "program": "dft", "energy_above_hull_meV_per_atom": 66, "magnetic_order": "ferromagnetic"}, "notes_on_the_results": {"notes": ["With 2% less and more volume (steps of 0.02 in ln V), and the shape and atoms relaxed, in the same magnetic order, the pressure changes by +2.56 and −2.35 GPa, which is a bulk modulus of 123 GPa. Each 1% of volume changes a by 0.32% and c by 0.36%.", "The integral of the spin density's size, which is 0.17 μB per atom, changes by −5.15% when squeezed and by +7.06% when stretched, so d ln m/d ln V is 3.05. The net moment changes by −0.037 and +0.051 μB per formula unit.", "The remaining notes are on the crystal's structure and ground state.", "DFT often gives a metal weak moments that the real one lacks, so this one's may not be real."]}, "run_times": {"this_property": ["r²SCAN relaxation in a fixed cell, 5 runs (10 atoms, 512 k-points, spin-polarised): from 16 s (2 steps) to 26 s (3 steps) on 16 vCPUs (AMD EPYC), summing to 1.8 min."]}}